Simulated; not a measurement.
{"property": "local vibrational modes of a defect", "host": "germanium", "formula": "Ge", "defect": "Ga on a site of Ge paired with an interstitial Li", "symbol": "Ga_Ge–Li_i", "charge": "0", "space_group_of_the_host": "Fd-3m", "series": ["Local modes of an interstitial Li paired with another defect, in germanium", "Local modes of Ga_Ge–Li_i in germanium, by charge", "Local modes of Ga_Ge–Li_i(0) across hosts"], "method": "Every value is calculated by DFT, and not measured, in the plane-wave PAW program VASP 6.6.1, and is in the meta-GGA r²SCAN unless it's under another method's name. The cell has 64 sites, on the measured lattice (at 298 K, doi:10.1107/S0021889875010965), with a shifted 2×2×2 k-mesh, a cutoff of 500 eV and the PAW files Ga_d_GW, Ge_d and Li_sv_GW. Each run began with a rough one in PBEsol. The form and spin that it starts from were the lowest at this charge in HSE06, in a search of many sites, shapes and spins in our DFT code, on an earlier build, in which this charge is stable for some Fermi levels. That leaves out states whose carrier spreads into the host's bands. Such a search misses a lower form in about 4% of cases. r²SCAN relaxed that start, and moved the light atom (Li#1) by ±0.02 Å along three axes. The other force constants began as the perfect supercell's in r²SCAN, with guessed springs for new bonds. Those that a local mode needs were then calculated, by further moves along it, until at least 95% of it lay along calculated moves. That analysis is by our own code. To compare methods, r²SCAN, the screened hybrid HSE06 and the GGAs PBEsol and RPBE were each set to relax the defect in a cell of 64 sites with one k-point, and to move it there along the highest of those modes, up to three (only the highest of a degenerate set), allowing for a small change in their shape. All keep that one lattice. Each method's own would change its values. There is no dispersion term, spin–orbit coupling, temperature or zero-point expansion of the lattice.", "lab_check": "For modes of heavier atoms, r²SCAN passed a check against 45 measured lines in semiconductors, with none in an oxide. It found no mode for one. Its harmonic values of the rest were 2.0% off on average and 9% at worst, and its changes between defects in one host were 8% off, with the right sign in 269 of the 270 that were over 3%. HSE06 was about 2% off, and PBEsol and RPBE 3 to 4% too low. Over both H and heavier atoms, 45 isotope shifts were 4.6% off. Most of the measured lines were read in abstracts, reviews and tables, and no mode in a gap of the host's bands was among them.", "known_error": "No larger cell was tried in this host. In silicon, a cell of this size with this k-mesh mostly gave wavenumbers up to 3% lower than one of 216 sites, and another structure for H beside Pt or Ag. Harder PAW files at 950 eV changed 115 defects' modes by 0.5% on average and 7% at most. Moving every atom changed three defects' by at most 0.2%. A mode near a band's edge can count as local in one cell and not in another, and one can be missed if it's weakly localised, above all in a gap, or if it lies mostly on a displaced neighbour. Under 1,000 cm⁻¹ HSE06's values, which come from its forces, are now and then rough. ", "definitions": "A local mode here lies outside the perfect crystal's phonon bands (over 1% above their top, or in a gap and 2.5% clear of them), and has at least 30% of its kinetic energy on the light atoms and their neighbours. The defect's other atoms may have modes of their own, which are given apart, and only where they were calculated and lie over 2% above the bands. The point group is that of the atoms within about 3 Å of the defect, to 0.05 Å. Modes that it makes degenerate are given as one, at their mean, since the cell's shape and its k-points can split them, and can lower the point group too. Wavenumbers are harmonic unless they're called anharmonic, and are for each element's commonest isotope. Whether a mode shows in infrared absorption or Raman scattering isn't calculated. A light atom's force constants and own wavenumbers are with every other atom held, along its three principal axes, and aren't lines of a spectrum. Its quartiles are those of the wavenumbers among which its kinetic energy along that axis is shared once all atoms move. Inside the host's bands these are rough, since they rest mostly on the perfect crystal's force constants, and are no sharp lines. A small v is a vacancy.", "structure_in_r²SCAN": {"shape": "One Ga lies on a 4-fold site of Ge, with 4 Ge at 2.39 to 2.47 Å and 1 Li at 2.49 Å. One Li lies between the sites, with 1 Ga at 2.49 Å and 9 Ge at 2.56 to 2.88 Å. Those two atoms are 2.49 Å apart.", "point_group": "C3v", "atoms_Å": {"Li#1": "0.000 0.000 0.000", "Ga#2": "1.437 -1.437 -1.437", "Ge#3": "-1.497 1.497 -1.435", "Ge#4": "1.435 1.496 1.498", "Ge#5": "-1.497 -1.436 1.498", "Ge#6": "-0.025 0.025 -2.785", "Ge#7": "2.785 0.024 0.025", "Ge#8": "-0.025 -2.785 0.025", "Ge#9": "-0.042 2.882 0.042", "Ge#10": "-0.042 0.041 2.883", "Ge#11": "-2.882 0.041 0.042"}, "largest_force_left_eV/Å": 0.003}, "electrons_in_r²SCAN": {"net_spin_μB": 0, "least_gap_within_one_spin_at_the_k_point_eV": 0.89, "energies_of_other_net_spins_above_it_unrelaxed_with_64_sites_and_one_k_point_eV": {"2 μB": 0.8}}, "top_of_the_host's_phonon_bands_in_r²SCAN": "297 cm⁻¹, from the force constants of a perfect cell of 216 sites.", "local_modes": [{"r²SCAN_wavenumber_cm⁻¹": 384, "degeneracy": 1, "lies": "29% above the host's phonon bands", "motion": "It mainly stretches Ga#2–Li#1.", "shares_of_its_kinetic_energy": {"Li#1": 0.8, "Ga#2": 0.12}, "moves_for_a_longest_of_1": {"Li#1": "-0.58 0.59 0.56", "Ga#2": "0.07 -0.07 -0.07"}, "changes_of_bonds_with_those_moves": {"Li#1–Ga#2": 1.12, "Li#1–Ge#3": -0.41, "Li#1–Ge#4": -0.38, "Li#1–Ge#5": -0.37, "Li#1–Ge#6": 0.57, "Li#1–Ge#7": 0.59, "Li#1–Ge#8": 0.61, "Li#1–Ge#9": -0.63, "Li#1–Ge#11": -0.62, "Li#1–Ge#10": -0.59}, "direction_of_Li#1's_move": "2° from a ⟨111⟩ direction", "isotopes_in_r²SCAN": [{"change": "⁶Li in place of ⁷Li at Li#1", "wavenumber_cm⁻¹": 409, "shift_cm⁻¹": 25.3}], "by_method_with_64_sites_and_one_k_point_cm⁻¹": {"r²SCAN": 389, "HSE06": 384, "PBEsol": 376, "RPBE": 384}, "methods'_range_as_%_of_their_mean": 3.5}, {"r²SCAN_wavenumber_cm⁻¹": 367, "degeneracy": 2, "split_in_this_cell_into_cm⁻¹": [369, 365], "lies": "24% above the host's phonon bands", "shares_of_its_kinetic_energy": {"Li#1": 0.79, "Ge#5": 0.05, "Ge#3": 0.05, "Ge#4": 0.05}, "isotopes_in_r²SCAN": [{"change": "⁶Li in place of ⁷Li at Li#1", "wavenumber_cm⁻¹": 391, "shift_cm⁻¹": 23.9}], "by_method_with_64_sites_and_one_k_point_cm⁻¹": {"r²SCAN": 370, "HSE06": 355, "PBEsol": 348, "RPBE": 356}, "methods'_range_as_%_of_their_mean": 6.1}], "light_atoms_in_r²SCAN": [{"atom": "Li#1", "neighbours_Å": {"Ga#2": 2.489, "Ge#3": 2.557, "Ge#4": 2.558, "Ge#5": 2.558, "Ge#6": 2.785, "Ge#7": 2.785, "Ge#8": 2.786, "Ge#9": 2.882, "Ge#11": 2.882, "Ge#10": 2.883}, "principal_axes": [{"axis": "-0.58 0.60 0.55", "force_constant_eV/Å²": 3.35, "own_wavenumber_cm⁻¹": 360, "quartiles_cm⁻¹": [380, 380, 380]}, {"axis": "0.81 0.49 0.32", "force_constant_eV/Å²": 3.09, "own_wavenumber_cm⁻¹": 346, "quartiles_cm⁻¹": [370, 370, 370]}, {"axis": "0.08 -0.64 0.77", "force_constant_eV/Å²": 3.01, "own_wavenumber_cm⁻¹": 342, "quartiles_cm⁻¹": [370, 370, 370]}]}], "bonds_by_method_with_64_sites_and_one_k_point_Å": {"Li#1–Ga#2": {"r²SCAN": 2.485, "HSE06": 2.483, "PBEsol": 2.486, "RPBE": 2.491}}, "host_crystal": {"primitive_cell_Å": ["0.0000 2.8289 -2.8289", "-2.8285 -2.8288 0.0000", "0.0000 2.8289 2.8289"], "supercell_matrices": {"64 sites": [[2, 4, 2], [2, 0, 2], [2, 0, -2]]}}, "run_times": ["r²SCAN relaxation, force constants and local modes, in VASP, in the small cell, on a 2×2×2 k-mesh (65 atoms): 6,678 s on 32 vCPUs (Intel Xeon).", "r²SCAN relaxation and displacements, in VASP, in the small cell (65 atoms): 1,137 s on 16 vCPUs (Intel Xeon).", "HSE06 relaxation and displacements, in VASP, in the small cell (65 atoms): 10,253 s on 32 vCPUs (AMD EPYC).", "PBEsol relaxation and displacements, in VASP, in the small cell (65 atoms): 409 s on 16 vCPUs (AMD EPYC).", "RPBE relaxation and displacements, in VASP, in the small cell (65 atoms): 453 s on 16 vCPUs (AMD EPYC).", "r²SCAN single point at another spin, in VASP, in the small cell (65 atoms): 173 s on 32 vCPUs (AMD EPYC)."]}